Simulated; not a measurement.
{"formula": "C10H10CdCl2N2S2", "space_group": "Fdd2", "property": "orbital make-up of the electronic states", "method": {"name": "r²SCAN+rVV10, with Löwdin's projections of the states", "program": "our DFT code", "known_error": "In our tests on 61 crystals, our DFT code and VASP agreed within 0.05 eV on a centre and 1 point on a share nine times in ten, but another choice of orbitals often changes a share by 10 to 60% of itself, and typically moves a centre by 0.1 eV, or by 0.3 for an early metal's d and 0.7 for a metal's p."}, "notes": ["Our DFT code projects the states on free atoms' orbitals, made orthogonal by Löwdin's method, and our own script averages over energy, so counts and shares are approximate.", "A shell's centre is the mean energy of the middle 80% of its filled states, over all its element's atoms, and its marks are the means around their 10% and 90% points. Its count includes its share of the bonds, so a formally empty shell has one too.", "In our tests against measurement (in arXiv:1505.05245 and arXiv:2007.11150), r²SCAN put the d states of Zn and Cd 1.6 to 3.2 eV too high.", "Energies are from the valence-band top, and states are counted down to −12 eV, or −17 for Cd 4d. A shell may have gaps between its marks, so its centre is a mean and needn't be a level. Weight in a distant band can pull a mark far out, and the centre too.", "The shares of the highest filled and the lowest empty state are means over any states that are degenerate with them. Those within 0.3 eV can differ, since a flatter band nearby can outweigh that state.", "The rest of the states lies in shells that aren't named, such as most elements' outer s, or in no orbital, as between the atoms. Most metals' empty p shells aren't projected on, so their neighbours' counts and shares take in part of that weight.", "The remaining notes are on the crystal's structure and ground state.", "In a crystal of molecules, the gap in r²SCAN+rVV10 was typically 35 to 45% narrower than by G₀W₀ in our tests."], "caution": "Some of these results are doubtful; see the notes after them.", "structure": {"cell": {"a": 12.744, "b": 27.318, "c": 7.881}, "sites": [["N", "16b", 0.0509, 0.1433, 0], ["H", "16b", 0.0017, 0.334, 0.5606], ["H", "16b", -0.0195, 0.4019, 0.0184], ["H", "16b", -0.0012, 0.3105, 0.0405], ["H", "16b", 0.1051, 0.0247, 0.9499], ["H", "16b", 0.1305, 0.2037, 0.9104], ["Cd", "8a", 0, 0, 0.2745], ["C", "16b", 0.0374, 0.0941, 0.0164], ["C", "16b", 0.0452, 0.3853, 0.0863], ["C", "16b", 0.0553, 0.3345, 0.1], ["C", "16b", 0.1126, 0.0641, 0.9391], ["C", "16b", 0.1307, 0.164, 0.914], ["S", "16b", 0.0719, 0.4257, 0.6239], ["Cl", "16b", 0.0927, 0.2764, 0.6894]], "relaxed_in": "r²SCAN+rVV10", "starting_structure": "a measured one from the Crystallography Open Database"}, "values": {"filled_shells": {"N 2p": {"electrons_per_atom": 3.6, "centre_eV": -7.24, "lower_mark_eV": -11.5, "upper_mark_eV": -2.5}, "H 1s": {"electrons_per_atom": 0.6, "centre_eV": -6.6, "lower_mark_eV": -10.8, "upper_mark_eV": -4.0}, "Cd 4d": {"electrons_per_atom": 10.0, "centre_eV": -7.39, "lower_mark_eV": -7.6, "upper_mark_eV": -6.8}, "C 2p": {"electrons_per_atom": 2.7, "centre_eV": -5.4, "lower_mark_eV": -10.0, "upper_mark_eV": -2.1}, "S 3p": {"electrons_per_atom": 4.5, "centre_eV": -1.76, "lower_mark_eV": -5.5, "upper_mark_eV": -0.2}, "Cl 3p": {"electrons_per_atom": 5.7, "centre_eV": -1.8, "lower_mark_eV": -3.2, "upper_mark_eV": -1.2}}, "shares_within_0.3_eV_of_the_valence_band_top_percent": {"S 3p": 63, "C 2p": 26, "N 2p": 5, "Cl 3p": 4, "Cd 4d": 1, "the rest": 1}, "shares_within_0.3_eV_of_the_conduction_band_bottom_percent": {"C 2p": 71, "N 2p": 19, "S 3p": 4, "the rest": 5}, "shares_of_the_highest_filled_state_percent": {"S 3p": 61, "C 2p": 27, "N 2p": 6, "Cl 3p": 4, "Cd 4d": 1, "the rest": 1}, "shares_of_the_lowest_empty_state_percent": {"C 2p": 69, "N 2p": 20, "S 3p": 4, "the rest": 6}}, "ground_state": {"method": "r²SCAN+rVV10", "program": "our DFT code", "energy_above_hull_meV_per_atom": 205, "magnetic_order": "none"}, "notes_on_the_results": {"notes": ["What a shell has below the lowest energy that is counted, as in the 2s bands of N, O and F, is left out, so its count can be short. That limit may run through a band here, so the marks and centres of N 2p, H 1s and C 2p may depend on it."]}, "run_times": {"this_property": ["Our DFT code, r²SCAN+rVV10 single point with density of states (54 atoms, 4×4×4 k-mesh, 9×9×9 k-mesh for the density of states): 6.9 min on 16 vCPUs (Intel Xeon)."]}}